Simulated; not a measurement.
{"material": "monolayer MoS₂ on RhTe₂", "family": "contacts to monolayer semiconductors", "design": {"channel": "MoS2", "contact": "RhTe2", "face": null}, "system": "monolayer MoS₂ on RhTe₂", "channel": "MoS₂", "contact": "RhTe₂", "contact_structure": "1T", "contact_face": "(0001)", "method": "One unstrained sheet on a slab of the contact, relaxed in r²SCAN+rVV10 by our DFT code, with 0.1 eV of Gaussian smearing, from a structure that the learned potential PET-MAD had chosen and relaxed. The free sheet's HSE06 band edges, with spin–orbit shifts from r²SCAN in VASP, are placed by the electrostatic potential at the sheet's innermost atoms. The values are the cells' weighted mean.", "check_against_measurements": {"summary": "Against published spectra of 18 monolayers on clean conductors (such as those of Bruix et al.), hole barriers were 0.20 eV off (root mean square, and 0.64 at worst), and the change from one channel to another 0.13 eV off, while three monolayer transistors' electron barriers (Xing et al. and Liu et al.) were 0.16 to 0.63 eV under the calculated ones. The change from one contact to another is much less sure: in those spectra it was 0.23 eV off, no better than predicting no change (0.20), and in devices, mostly of thicker flakes that were calculated as one sheet, it was 0.34 eV off against 0.42, a gain that rests on one laboratory's series, with only 5 of 14 large calculated changes measured at half their size or more. One more measured contact gave no result, as its relaxation didn't settle. A later comparison, with one spectrum each of MoSSe, WSSe, PtTe₂, phosphorene, arsenene and PbI₂ (such as that of Sakano et al.), was worse: their hole barriers were 0.38 eV off (0.73 for phosphorene), and a change of channel 0.41 eV, against 0.73 for predicting none. Beyond those, only the dichalcogenides of Mo and W, PtSe₂, InSe and GaSe were compared. The other properties, the metallic compounds and most of the other contacts weren't.", "properties": {"electron barrier": {"bar": "missed, with an error of 0.23 eV in a change of contact in spectra, against 0.20 for predicting no change, though it met the bar in devices and, over all the spectra, for a change of channel", "least_change_taken_as_resolved": "0.45 eV"}, "hole barrier": {"bar": "missed, with an error of 0.23 eV in a change of contact in spectra, against 0.20 for predicting no change, though it met the bar in devices and, over all the spectra, for a change of channel", "least_change_taken_as_resolved": "0.45 eV"}}, "failed": {"a barrier's change between two contacts, against spectra": "an error in a change of 0.23 eV, against a bar of 0.40 and 0.20 for predicting no change, though it beat that against devices"}}, "limits": "This is an ideal, clean and static contact to an undoped sheet, unlike a metal that is evaporated straight onto one. The free sheet's edges are moved rigidly, which leaves out the contact's screening of the gap and the mixing of their states. Barriers read from transistors can be far lower. Only pure Fe, Co and Ni have spin, and no charge density wave is looked for. The sheet can shift one thin slab's work function by up to about 0.3 eV.", "definitions": "The electron barrier is the sheet's conduction edge less the Fermi level, and the hole barrier the Fermi level less its valence edge. The spacing is between the two facing planes of atoms. The work of separation parts the two without letting either relax.", "free_sheet": {"structure": "2H", "lattice_A": [3.172, 3.172], "ionisation_energy_eV": 6.305, "electron_affinity_eV": 4.228}, "values": {"electron_barrier_eV": 0.781, "hole_barrier_eV": 1.297, "work_function_of_slab_underside_eV": 5.159, "vacuum_level_change_on_adding_sheet_eV": -0.142, "rigid_work_of_separation_J_per_m2": 0.335, "spacing_between_outer_planes_A": 3.316}, "cells": [{"contact_thickness": "2 layers", "contact_strains": [-0.0275, -0.0275], "area_A2": 113.3, "weight": 0.398, "values": {"electron_barrier_eV": 0.902, "hole_barrier_eV": 1.176, "work_function_of_slab_underside_eV": 5.153, "vacuum_level_change_on_adding_sheet_eV": -0.016, "rigid_work_of_separation_J_per_m2": 0.302, "spacing_between_outer_planes_A": 3.455}, "largest_force_eV_per_A": 0.004, "structure_from_learned_potential": {"cell_A": [[-3.172, 10.989, 0.0], [-7.931, -8.242, 0.0], [0.0, 0.0, 29.216]], "symbols": ["Mo", "S", "S", "Mo", "S", "S", "Mo", "S", "S", "Mo", "S", "S", "Mo", "S", "S", "Mo", "S", "S", "Mo", "S", "S", "Mo", "S", "S", "Mo", "S", "S", "Mo", "S", "S", "Mo", "S", "S", "Mo", "S", "S", "Mo", "S", "S", "Te", "Te", "Te", "Te", "Te", "Te", "Te", "Te", "Te", "Rh", "Rh", "Rh", "Rh", "Rh", "Rh", "Rh", "Rh", "Rh", "Te", "Te", "Te", "Te", "Te", "Te", "Te", "Te", "Te", "Te", "Te", "Te", "Te", "Te", "Te", "Te", "Te", "Te", "Rh", "Rh", "Rh", "Rh", "Rh", "Rh", "Rh", "Rh", "Rh", "Te", "Te", "Te", "Te", "Te", "Te", "Te", "Te", "Te"], "positions_A": [[-16.155, -4.084, 20.646], [-16.153, -2.257, 22.216], [-16.157, -2.242, 19.111], [-17.744, -1.341, 20.665], [-17.75, 0.499, 22.216], [-17.749, 0.483, 19.111], [-19.335, 1.405, 20.648], [-19.335, 3.246, 22.194], [-19.332, 3.231, 19.082], [-14.572, -1.333, 20.652], [-14.569, 0.5, 22.206], [-14.587, 0.498, 19.098], [-16.165, 1.41, 20.652], [-16.162, 3.25, 22.195], [-16.17, 3.234, 19.081], [-17.748, 4.157, 20.634], [-17.739, 5.988, 22.193], [-17.745, 5.996, 19.08], [-12.988, 1.41, 20.635], [-12.992, 3.24, 22.191], [-12.983, 3.241, 19.078], [-14.576, 4.154, 20.629], [-14.577, 5.984, 22.189], [-14.567, 5.988, 19.074], [-16.156, 6.906, 20.63], [-16.152, 8.733, 22.196], [-16.164, 8.747, 19.084], [-9.815, 1.408, 20.632], [-9.814, 3.235, 22.196], [-9.802, 3.248, 19.085], [-11.397, 4.152, 20.641], [-11.408, 5.98, 22.208], [-11.385, 5.985, 19.101], [-12.986, 6.897, 20.64], [-12.993, 8.733, 22.198], [-12.982, 8.725, 19.086], [-14.572, 9.651, 20.633], [-14.572, 11.483, 22.189], [-14.575, 11.484, 19.074], [-2.117, 7.349, 15.616], [-4.763, 4.578, 15.637], [-1.077, 3.69, 15.619], [-7.404, 1.83, 15.628], [-3.682, 0.927, 15.636], [-0.008, -0.001, 15.616], [-6.328, -1.807, 15.603], [-5.789, 8.239, 15.614], [-8.471, 5.477, 15.604], [-2.663, 5.208, 14.147], [-5.284, 2.439, 14.162], [-1.582, 1.54, 14.147], [-7.933, -0.295, 14.137], [-4.202, -1.208, 14.15], [-3.694, 8.861, 14.121], [-6.88, -3.96, 14.157], [-6.343, 6.1, 14.153], [-8.992, 3.338, 14.137], [-8.468, -2.438, 12.702], [-3.176, 3.065, 12.704], [-7.393, -6.096, 12.701], [-5.804, 0.306, 12.704], [-2.103, -0.588, 12.684], [-9.512, 1.218, 12.669], [-4.757, -3.348, 12.713], [-4.244, 6.726, 12.685], [-6.87, 3.963, 12.705], [-2.115, 7.326, 9.933], [-4.758, 4.579, 9.933], [-1.057, 3.663, 9.933], [-7.402, 1.832, 9.933], [-3.701, 0.916, 9.933], [0.0, 0.0, 9.933], [-6.345, -1.832, 9.933], [-5.816, 8.242, 9.933], [-8.46, 5.495, 9.933], [-2.644, 5.189, 8.494], [-5.287, 2.442, 8.494], [-1.586, 1.526, 8.494], [-7.931, -0.305, 8.494], [-4.23, -1.221, 8.494], [-3.701, 8.852, 8.494], [-6.873, -3.968, 8.494], [-6.345, 6.105, 8.494], [-8.988, 3.358, 8.494], [-8.46, -2.442, 7.0], [-3.172, 3.052, 7.0], [-7.402, -6.105, 7.0], [-5.816, 0.305, 7.0], [-2.115, -0.61, 7.0], [-9.517, 1.221, 7.0], [-4.758, -3.358, 7.0], [-4.23, 6.716, 7.0], [-6.873, 3.968, 7.0]]}, "structure_after_dft": {"cell_A": [[-3.172, 10.989, 0.0], [-7.931, -8.242, 0.0], [0.0, 0.0, 29.216]], "symbols": ["Mo", "S", "S", "Mo", "S", "S", "Mo", "S", "S", "Mo", "S", "S", "Mo", "S", "S", "Mo", "S", "S", "Mo", "S", "S", "Mo", "S", "S", "Mo", "S", "S", "Mo", "S", "S", "Mo", "S", "S", "Mo", "S", "S", "Mo", "S", "S", "Te", "Te", "Te", "Te", "Te", "Te", "Te", "Te", "Te", "Rh", "Rh", "Rh", "Rh", "Rh", "Rh", "Rh", "Rh", "Rh", "Te", "Te", "Te", "Te", "Te", "Te", "Te", "Te", "Te", "Te", "Te", "Te", "Te", "Te", "Te", "Te", "Te", "Te", "Rh", "Rh", "Rh", "Rh", "Rh", "Rh", "Rh", "Rh", "Rh", "Te", "Te", "Te", "Te", "Te", "Te", "Te", "Te", "Te"], "positions_A": [[-16.152, -4.081, 20.623], [-16.148, -2.258, 22.196], [-16.157, -2.238, 19.091], [-17.743, -1.341, 20.65], [-17.752, 0.5, 22.197], [-17.749, 0.479, 19.092], [-19.335, 1.405, 20.625], [-19.336, 3.247, 22.167], [-19.332, 3.228, 19.053], [-14.57, -1.331, 20.633], [-14.568, 0.504, 22.183], [-14.591, 0.499, 19.074], [-16.167, 1.412, 20.634], [-16.163, 3.253, 22.171], [-16.171, 3.232, 19.057], [-17.749, 4.159, 20.608], [-17.736, 5.988, 22.167], [-17.744, 5.998, 19.052], [-12.989, 1.412, 20.609], [-12.991, 3.24, 22.165], [-12.984, 3.242, 19.05], [-14.576, 4.155, 20.605], [-14.575, 5.983, 22.163], [-14.566, 5.986, 19.046], [-16.155, 6.907, 20.606], [-16.147, 8.734, 22.17], [-16.166, 8.748, 19.057], [-9.814, 1.409, 20.603], [-9.811, 3.234, 22.17], [-9.8, 3.25, 19.057], [-11.396, 4.152, 20.618], [-11.408, 5.976, 22.187], [-11.38, 5.985, 19.079], [-12.984, 6.896, 20.617], [-12.994, 8.731, 22.172], [-12.98, 8.722, 19.058], [-14.571, 9.652, 20.606], [-14.571, 11.484, 22.159], [-14.577, 11.485, 19.043], [-2.123, 7.354, 15.611], [-4.765, 4.566, 15.638], [-1.09, 3.686, 15.599], [-7.405, 1.824, 15.627], [-3.68, 0.922, 15.634], [-0.014, -0.014, 15.614], [-6.332, -1.804, 15.574], [-5.776, 8.232, 15.593], [-8.472, 5.456, 15.574], [-2.676, 5.215, 14.144], [-5.284, 2.434, 14.165], [-1.585, 1.529, 14.142], [-7.944, -0.285, 14.124], [-4.195, -1.207, 14.142], [-3.685, 8.862, 14.097], [-6.884, -3.966, 14.146], [-6.332, 6.088, 14.143], [-9.002, 3.312, 14.124], [-8.476, -2.44, 12.716], [-3.177, 3.063, 12.717], [-7.395, -6.107, 12.71], [-5.805, 0.3, 12.712], [-2.1, -0.593, 12.679], [-9.515, 1.207, 12.643], [-4.754, -3.356, 12.73], [-4.248, 6.728, 12.678], [-6.876, 3.948, 12.715], [-2.115, 7.326, 9.96], [-4.758, 4.579, 9.96], [-1.057, 3.663, 9.96], [-7.402, 1.832, 9.96], [-3.701, 0.916, 9.96], [0.0, 0.0, 9.96], [-6.345, -1.832, 9.96], [-5.816, 8.242, 9.96], [-8.46, 5.495, 9.96], [-2.644, 5.189, 8.537], [-5.287, 2.442, 8.537], [-1.586, 1.526, 8.537], [-7.931, -0.305, 8.537], [-4.23, -1.221, 8.537], [-3.701, 8.852, 8.537], [-6.873, -3.968, 8.537], [-6.345, 6.105, 8.537], [-8.988, 3.358, 8.537], [-8.46, -2.442, 7.048], [-3.172, 3.052, 7.048], [-7.402, -6.105, 7.048], [-5.816, 0.305, 7.048], [-2.115, -0.61, 7.048], [-9.517, 1.221, 7.048], [-4.758, -3.358, 7.048], [-4.23, 6.716, 7.048], [-6.873, 3.968, 7.048]]}}, {"contact_thickness": "2 layers", "contact_strains": [0.0182, 0.0182], "area_A2": 165.59, "weight": 0.602, "values": {"electron_barrier_eV": 0.701, "hole_barrier_eV": 1.377, "work_function_of_slab_underside_eV": 5.163, "vacuum_level_change_on_adding_sheet_eV": -0.226, "rigid_work_of_separation_J_per_m2": 0.358, "spacing_between_outer_planes_A": 3.223}, "largest_force_eV_per_A": 0.007, "structure_from_learned_potential": {"cell_A": [[-1.586, -13.736, 0.0], [11.103, -8.242, 0.0], [0.0, 0.0, 28.543]], "symbols": ["Mo", "S", "S", "Mo", "S", "S", "Mo", "S", "S", "Mo", "S", "S", "Mo", "S", "S", "Mo", "S", "S", "Mo", "S", "S", "Mo", "S", "S", "Mo", "S", "S", "Mo", "S", "S", "Mo", "S", "S", "Mo", "S", "S", "Mo", "S", "S", "Mo", "S", "S", "Mo", "S", "S", "Mo", "S", "S", "Mo", "S", "S", "Mo", "S", "S", "Mo", "S", "S", "Te", "Te", "Te", "Te", "Te", "Te", "Te", "Te", "Te", "Te", "Te", "Te", "Rh", "Rh", "Rh", "Rh", "Rh", "Rh", "Rh", "Rh", "Rh", "Rh", "Rh", "Rh", "Te", "Te", "Te", "Te", "Te", "Te", "Te", "Te", "Te", "Te", "Te", "Te", "Te", "Te", "Te", "Te", "Te", "Te", "Te", "Te", "Te", "Te", "Te", "Te", "Rh", "Rh", "Rh", "Rh", "Rh", "Rh", "Rh", "Rh", "Rh", "Rh", "Rh", "Rh", "Te", "Te", "Te", "Te", "Te", "Te", "Te", "Te", "Te", "Te", "Te", "Te"], "positions_A": [[3.966, -27.96, 19.923], [3.958, -26.12, 21.472], [3.973, -26.134, 18.359], [2.381, -25.206, 19.906], [2.397, -23.378, 21.472], [2.362, -23.361, 18.359], [0.795, -22.454, 19.944], [0.813, -20.624, 21.509], [0.768, -20.617, 18.401], [8.728, -30.701, 19.978], [8.724, -28.867, 21.543], [8.725, -28.87, 18.438], [7.136, -27.958, 19.975], [7.126, -26.104, 21.506], [7.143, -26.15, 18.399], [5.549, -25.21, 19.919], [5.549, -23.366, 21.459], [5.55, -23.387, 18.345], [3.965, -22.457, 19.898], [3.974, -20.63, 21.46], [3.957, -20.616, 18.347], [2.378, -19.707, 19.921], [2.383, -17.874, 21.473], [2.367, -17.88, 18.36], [0.789, -16.962, 19.922], [0.795, -15.123, 21.464], [0.787, -15.139, 18.348], [10.308, -27.95, 19.975], [10.314, -26.1, 21.507], [10.294, -26.14, 18.398], [8.72, -25.208, 19.94], [8.719, -23.358, 21.47], [8.725, -23.394, 18.357], [7.137, -22.461, 19.898], [7.131, -20.635, 21.461], [7.154, -20.622, 18.348], [5.554, -19.713, 19.9], [5.539, -17.893, 21.473], [5.573, -17.871, 18.361], [3.966, -16.966, 19.907], [3.956, -15.136, 21.465], [3.977, -15.136, 18.349], [2.38, -14.217, 19.899], [2.388, -12.392, 21.465], [2.377, -12.374, 18.349], [0.798, -11.467, 19.925], [0.809, -9.652, 21.511], [0.786, -9.613, 18.403], [10.31, -22.459, 19.906], [10.313, -20.635, 21.475], [10.318, -20.614, 18.363], [8.729, -19.713, 19.924], [8.715, -17.898, 21.511], [8.747, -17.862, 18.405], [7.142, -16.969, 19.945], [7.118, -15.138, 21.509], [7.164, -15.139, 18.401], [0.012, 0.031, 15.052], [-0.774, -6.846, 15.014], [1.623, -3.626, 15.039], [0.818, -10.539, 15.036], [3.218, -7.332, 15.031], [5.558, -4.114, 15.052], [2.398, -14.176, 15.051], [4.792, -10.974, 15.052], [7.153, -7.766, 15.038], [6.338, -14.624, 15.038], [8.749, -11.391, 15.032], [7.911, -18.308, 15.03], [0.28, -15.074, 13.711], [1.084, -8.242, 13.72], [3.452, -5.032, 13.712], [2.68, -11.898, 13.711], [5.057, -8.704, 13.693], [5.805, -19.221, 13.694], [4.232, -15.564, 13.712], [6.638, -12.34, 13.711], [9.012, -9.115, 13.693], [8.193, -16.008, 13.72], [10.601, -12.785, 13.719], [9.788, -19.667, 13.714], [0.55, -12.784, 12.386], [1.333, -5.944, 12.392], [3.703, -2.736, 12.386], [2.932, -9.609, 12.378], [5.287, -6.408, 12.363], [6.088, -16.925, 12.379], [4.529, -13.274, 12.385], [6.913, -10.063, 12.362], [9.267, -6.827, 12.364], [8.491, -13.72, 12.392], [10.864, -10.501, 12.378], [10.059, -17.372, 12.394], [0.0, 0.0, 9.664], [-0.793, -6.868, 9.664], [1.586, -3.663, 9.664], [0.793, -10.531, 9.664], [3.172, -7.326, 9.664], [5.552, -4.121, 9.664], [2.379, -14.194, 9.664], [4.758, -10.989, 9.664], [7.138, -7.784, 9.664], [6.345, -14.652, 9.664], [8.724, -11.447, 9.664], [7.931, -18.315, 9.664], [0.264, -15.11, 8.348], [1.057, -8.242, 8.348], [3.437, -5.037, 8.348], [2.644, -11.905, 8.348], [5.023, -8.7, 8.348], [5.816, -19.231, 8.348], [4.23, -15.568, 8.348], [6.609, -12.363, 8.348], [8.988, -9.158, 8.348], [8.195, -16.026, 8.348], [10.574, -12.821, 8.348], [9.781, -19.689, 8.348], [0.529, -12.821, 7.0], [1.322, -5.952, 7.0], [3.701, -2.747, 7.0], [2.908, -9.616, 7.0], [5.287, -6.41, 7.0], [6.08, -16.942, 7.0], [4.494, -13.279, 7.0], [6.873, -10.073, 7.0], [9.252, -6.868, 7.0], [8.459, -13.736, 7.0], [10.839, -10.531, 7.0], [10.046, -17.4, 7.0]]}, "structure_after_dft": {"cell_A": [[-1.586, -13.736, 0.0], [11.103, -8.242, 0.0], [0.0, 0.0, 28.543]], "symbols": ["Mo", "S", "S", "Mo", "S", "S", "Mo", "S", "S", "Mo", "S", "S", "Mo", "S", "S", "Mo", "S", "S", "Mo", "S", "S", "Mo", "S", "S", "Mo", "S", "S", "Mo", "S", "S", "Mo", "S", "S", "Mo", "S", "S", "Mo", "S", "S", "Mo", "S", "S", "Mo", "S", "S", "Mo", "S", "S", "Mo", "S", "S", "Mo", "S", "S", "Mo", "S", "S", "Te", "Te", "Te", "Te", "Te", "Te", "Te", "Te", "Te", "Te", "Te", "Te", "Rh", "Rh", "Rh", "Rh", "Rh", "Rh", "Rh", "Rh", "Rh", "Rh", "Rh", "Rh", "Te", "Te", "Te", "Te", "Te", "Te", "Te", "Te", "Te", "Te", "Te", "Te", "Te", "Te", "Te", "Te", "Te", "Te", "Te", "Te", "Te", "Te", "Te", "Te", "Rh", "Rh", "Rh", "Rh", "Rh", "Rh", "Rh", "Rh", "Rh", "Rh", "Rh", "Rh", "Te", "Te", "Te", "Te", "Te", "Te", "Te", "Te", "Te", "Te", "Te", "Te"], "positions_A": [[3.968, -27.958, 19.824], [3.961, -26.118, 21.368], [3.974, -26.136, 18.254], [2.384, -25.204, 19.803], [2.404, -23.378, 21.366], [2.359, -23.365, 18.252], [0.797, -22.452, 19.847], [0.82, -20.623, 21.411], [0.763, -20.617, 18.304], [8.73, -30.698, 19.89], [8.725, -28.867, 21.455], [8.726, -28.869, 18.354], [7.139, -27.956, 19.887], [7.125, -26.099, 21.408], [7.147, -26.153, 18.301], [5.552, -25.209, 19.815], [5.552, -23.362, 21.348], [5.553, -23.39, 18.232], [3.967, -22.456, 19.786], [3.978, -20.63, 21.349], [3.952, -20.616, 18.234], [2.378, -19.707, 19.818], [2.386, -17.873, 21.37], [2.364, -17.877, 18.255], [0.789, -16.961, 19.825], [0.796, -15.119, 21.361], [0.79, -15.14, 18.244], [10.308, -27.949, 19.888], [10.315, -26.095, 21.413], [10.296, -26.143, 18.305], [8.72, -25.205, 19.843], [8.718, -23.352, 21.364], [8.73, -23.395, 18.25], [7.138, -22.458, 19.785], [7.13, -20.634, 21.349], [7.155, -20.617, 18.233], [5.554, -19.711, 19.787], [5.538, -17.896, 21.366], [5.571, -17.864, 18.252], [3.966, -16.965, 19.802], [3.956, -15.137, 21.361], [3.977, -15.132, 18.244], [2.381, -14.215, 19.798], [2.392, -12.391, 21.362], [2.376, -12.374, 18.246], [0.8, -11.464, 19.827], [0.815, -9.652, 21.415], [0.784, -9.612, 18.308], [10.311, -22.455, 19.802], [10.313, -20.634, 21.37], [10.322, -20.611, 18.256], [8.73, -19.709, 19.818], [8.714, -17.902, 21.411], [8.75, -17.856, 18.304], [7.143, -16.968, 19.846], [7.116, -15.14, 21.413], [7.166, -15.135, 18.306], [0.002, 0.019, 15.058], [-0.79, -6.864, 15.011], [1.61, -3.64, 15.042], [0.801, -10.558, 15.04], [3.199, -7.351, 15.041], [5.538, -4.126, 15.058], [2.382, -14.193, 15.064], [4.776, -10.997, 15.058], [7.14, -7.782, 15.066], [6.321, -14.64, 15.041], [8.738, -11.41, 15.043], [7.896, -18.32, 15.041], [0.268, -15.085, 13.772], [1.07, -8.259, 13.777], [3.435, -5.051, 13.774], [2.665, -11.915, 13.772], [5.046, -8.72, 13.77], [5.788, -19.237, 13.77], [4.214, -15.576, 13.772], [6.63, -12.355, 13.774], [8.998, -9.126, 13.77], [8.176, -16.023, 13.777], [10.589, -12.798, 13.777], [9.769, -19.675, 13.774], [0.531, -12.799, 12.412], [1.318, -5.962, 12.415], [3.687, -2.755, 12.412], [2.922, -9.623, 12.409], [5.275, -6.427, 12.4], [6.069, -16.946, 12.409], [4.514, -13.286, 12.412], [6.898, -10.073, 12.399], [9.245, -6.846, 12.399], [8.476, -13.734, 12.414], [10.843, -10.513, 12.408], [10.041, -17.387, 12.415], [0.0, 0.0, 9.796], [-0.793, -6.868, 9.796], [1.586, -3.663, 9.796], [0.793, -10.531, 9.796], [3.172, -7.326, 9.796], [5.552, -4.121, 9.796], [2.379, -14.194, 9.796], [4.758, -10.989, 9.796], [7.138, -7.784, 9.796], [6.345, -14.652, 9.796], [8.724, -11.447, 9.796], [7.931, -18.315, 9.796], [0.264, -15.11, 8.472], [1.057, -8.242, 8.472], [3.437, -5.037, 8.472], [2.644, -11.905, 8.472], [5.023, -8.7, 8.472], [5.816, -19.231, 8.472], [4.23, -15.568, 8.472], [6.609, -12.363, 8.472], [8.988, -9.158, 8.472], [8.195, -16.026, 8.472], [10.574, -12.821, 8.472], [9.781, -19.689, 8.472], [0.529, -12.821, 7.136], [1.322, -5.952, 7.136], [3.701, -2.747, 7.136], [2.908, -9.616, 7.136], [5.287, -6.41, 7.136], [6.08, -16.942, 7.136], [4.494, -13.279, 7.136], [6.873, -10.073, 7.136], [9.252, -6.868, 7.136], [8.459, -13.736, 7.136], [10.839, -10.531, 7.136], [10.046, -17.4, 7.136]]}}], "run_times": ["starting structure from the learned potential PET-MAD, 2 runs (93 to 129 atoms): 34 to 65 s each on 16 vCPUs (AMD EPYC).", "r²SCAN+rVV10 relaxation in our DFT code (93 atoms): 726 s on 16 vCPUs (AMD EPYC).", "r²SCAN+rVV10 single point in our DFT code, 2 runs (93 to 129 atoms): 230 to 494 s each on 60 vCPUs (AMD EPYC).", "r²SCAN+rVV10 single points on the whole and its two parts in our DFT code (93 atoms): 152 s on 16 vCPUs (AMD EPYC).", "r²SCAN+rVV10 relaxation in our DFT code (129 atoms): 669 s on 60 vCPUs (AMD EPYC).", "r²SCAN+rVV10 single points on the whole and its two parts in our DFT code (129 atoms): 292 s on 60 vCPUs (AMD EPYC)."]}